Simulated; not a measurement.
{"formula": "YNi2", "space_group": "P6/mmm", "property": "orbital make-up of the electronic states", "method": {"name": "r²SCAN, with Löwdin's projections of the states", "program": "our DFT code", "known_error": "In our tests on 61 crystals, our DFT code and VASP agreed within 0.05 eV on a centre and 1 point on a share nine times in ten, but another choice of orbitals often changes a share by 10 to 60% of itself, and typically moves a centre by 0.1 eV, or by 0.3 for an early metal's d and 0.7 for a metal's p."}, "notes": ["Our DFT code projects the states on free atoms' orbitals, made orthogonal by Löwdin's method, and our own script averages over energy, so counts and shares are approximate.", "A shell's centre is the mean energy of the middle 80% of its filled states, over all its element's atoms, and its marks are the means around their 10% and 90% points. Its count includes its share of the bonds, so a formally empty shell has one too.", "Energies are from the Fermi level, and states are counted down to −12 eV, or −17 for Y 4d. A shell may have gaps between its marks, so its centre is a mean and needn't be a level. Weight in a distant band can pull a mark far out, and the centre too.", "Densities of states are of both spins, and are converged to about 5%, except beside narrow peaks and in dips. Those at the Fermi level are averaged over about 0.1 eV, so beside a steep edge they take in its tail.", "The rest of the states lies in shells that aren't named, such as most elements' outer s, or in no orbital, as between the atoms. Most metals' empty p shells aren't projected on, so their neighbours' counts and shares take in part of that weight.", "The d shell of Y is wide enough to take in part of the neighbours' states, so its weight in the filled states and at the Fermi level can be too high."], "caution": "The crystal's structure or ground state is in some doubt; see the notes after the results.", "values": {"filled_shells": {"Y 4d": {"electrons_per_atom": 2.1, "centre_eV": -2.57, "lower_mark_eV": -4.4, "upper_mark_eV": -0.8}, "Ni 3d": {"electrons_per_atom": 8.9, "centre_eV": -2.11, "lower_mark_eV": -3.3, "upper_mark_eV": -0.8}}, "states_at_the_fermi_level_per_eV_per_atom": 0.35, "mean_states_per_eV_per_atom_in_ranges_from_the_fermi_level": {"−1.5 to 0 eV": 1.34, "−0.3 to 0 eV": 0.47, "0 to 0.3 eV": 0.74, "0 to 1.5 eV": 0.78}, "shares_at_the_fermi_level_percent": {"Ni 3d": 45, "Y 4d": 32, "the rest": 24}, "states_at_the_fermi_level_per_eV_per_atom_of_its_element": {"Y 4d": 0.33, "Ni 3d": 0.23}}, "structure": {"cell": {"a": 3.94, "c": 3.81}, "sites": [["Y", "1a", 0, 0, 0], ["Ni", "2d", "1/3", "2/3", 0.5]], "relaxed_in": "r²SCAN", "starting_structure": "a calculated one from the Alexandria database"}, "ground_state": {"method": "r²SCAN", "program": "our DFT code", "energy_above_hull_meV_per_atom": 28, "magnetic_order": "antiferromagnetic"}, "notes_on_the_results": {"notes": ["Within 1.5 eV of the Fermi level the density of states, per eV and atom and averaged over about 0.1 eV, is highest (2.18) at −1.25 eV. Within 1.5 eV of the Fermi level it is lowest (0.34) at +0.05 eV.", "The remaining notes are on the crystal's structure and ground state.", "Another structure of this formula, one from the Materials Project in space group Fd-3m, lies 23 meV per atom below the crystal.", "DFT often gives a metal weak moments that the real one lacks, so this one's may not be real."]}, "run_times": {"this_property": ["Our DFT code, r²SCAN single point with density of states (6 atoms, 500 k-points, 3,249-point k-mesh for the density of states, spin-polarised): 10 s on 16 vCPUs (AMD EPYC)."]}}